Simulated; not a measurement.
{"formula": "Ba2Au3Sn", "space_group": "Pmm2", "property": "optical response and colour of a metal", "method": {"name": "r²SCAN", "program": "dft", "known_error": "In our tests on 21 metals, its reflectance near 633 nm missed the measured one by 4 percentage points in the median, but by 19 to 28 in copper, TiN and AuAl₂, and in an earlier test by 38 in VN."}, "notes": ["The spectrum is that of independent particles, without local fields or spin–orbit coupling. The free electrons' damping isn't calculated, but taken as 0.1 eV. The transitions between bands are smeared by 0.1 eV, and their lifetimes, which would smooth peaks and dips, are left out.", "A reflectance is a flat surface's at normal incidence, and the colour is that of its mirror reflection in daylight. They and ε are means over polarisations. The film is free-standing and has that mean ε, and the sunlight is AM1.5G. The sphere is far smaller than the wavelength, and a value for a range is a mean over photon energy. The dip is the lowest clear local minimum from 390 to 750 nm, and its place is only rough.", "r²SCAN puts the filled d bands of Au too high, so any transitions from them begin too low, in a true metal by some tenths of an eV.", "The lowest plasmon is taken as the first energy at which ε₁ rises through zero with an ε₂ under 2, or under 5 if that zero is sharp. The strongest peak of energy loss can lie far higher."], "values": {"unscreened_plasma_energy_of_free_electrons_eV": 3.45, "least_unscreened_plasma_energy_over_polarisations_eV": 2.81, "polarisation_of_plasmon_and_onset": "along c", "lowest_plasmon_eV": 3.12, "interband_onset_eV": null, "width_of_clear_window_above_plasmon_eV": 0.0, "reflectance_percent": {"450 nm": 47, "550 nm": 39, "633 nm": 45, "650 nm": 46}, "permittivity_at_633_nm": {"ε1": -2.6, "ε2": 12}, "dip_in_reflectance": {"wavelength_nm": 550, "reflectance_percent": 39}, "interband_ε2": {"0.5 eV": 26, "0.75 eV": 26, "1 eV": 30, "1.25 eV": 22, "1.5 eV": 16, "2 eV": 11, "3 eV": 4.9, "5 eV": 6.6}, "plasmonic_quality_−ε1/ε2_at_633_nm": 0.22, "colour_CIELAB": {"L*": 71, "a*": 5, "b*": -5, "C*": 7}, "sunlight_absorbed_by_an_opaque_piece_percent": 48, "daylight_through_a_10_nm_film_percent": 39, "width_of_hyperbolic_range_eV": 0.0, "absorption_of_a_small_sphere_in_water_um2_per_um3": {"400 to 700 nm": 25, "700 to 1350 nm": 10}, "mean_interband_ε2_from_800_to_2500_nm": 24}, "structure": {"cell": {"a": 4.268, "b": 4.916, "c": 8.425}, "sites": [["Ba", "1a", 0, 0, 0], ["Ba", "1b", 0, 0.5, 0.465], ["Au", "1c", 0.5, 0, 0.3208], ["Au", "1c", 0.5, 0, 0.6615], ["Au", "1d", 0.5, 0.5, 0.1394], ["Sn", "1d", 0.5, 0.5, 0.8034]], "relaxed_in": "r²SCAN", "starting_structure": "a calculated one from the Alexandria database"}, "ground_state": {"method": "r²SCAN", "program": "dft", "energy_above_hull_meV_per_atom": 42, "magnetic_order": "none"}, "notes_on_the_results": {"notes": ["The free electrons' plasma energy is 3.45 eV (3.6 along a, 2.8 along b and 3.8 along c). The plasmon is given for light polarised along c, where the crystal conducts best. That polarisation's ε₁ first rises through zero at 0.59 eV, but with an ε₂ of 35 that is too damped to count as a plasmon. The lowest zero that is sharp, or has little loss, is the plasmon at 3.12 eV. By axis, the lowest plasmons are: none under 8 eV (a zero at 1.85 eV is too damped) along a, none under 8 eV (a zero at 0.48 eV is too damped) along b and 3.12 eV (a zero at 0.59 eV is too damped) along c.", "Up to 8 eV, the mean ε₂ of the transitions between bands has local peaks of 30 at 1.0 eV and 6.9 at 4.6 eV. For light polarised along c, the ε₂ of the transitions between bands is already over 1 at 0.3 eV, the lowest energy that is looked at, so no onset is given. It is over 1 at the plasmon, so no clear window, in which it would stay under 1, opens there.", "At 633 nm, by axis, ε is 0.93 + 4.1i along a, −5.7 + 21i along b and −3.1 + 10i along c. Depending on the polarisation, it reflects 24% along a, 60% along b and 50% along c, a contrast of 36 points.", "Between 0.5 and 5 eV, a small sphere of it in water absorbs with its most prominent peak at 3.00 eV, where its cross-section for each volume is 46 μm² per μm³ and ε is −1.8 + 3.7i for the polarisation that absorbs most. By 5 eV that cross-section has risen further, to 66. The sphere's plasmon needs ε₁ near −3.5 and a small ε₂.", "From 1.86 eV to 3.87 eV, ε₁ is negative for one polarisation and positive for another, and that is the widest of several such stretches. But to count as hyperbolic it has to be larger in size than ε₂ in both, and no such range is 0.05 eV wide. Within that stretch it comes nearest at 3.00 eV, where ε is 3.9 + 4.8i along a, −5.5 + 6.4i along b and −1.8 + 3.7i along c."]}, "run_times": {"this_property": ["r²SCAN single point with independent-particle optics (6 atoms, 336 k-points, 168-point k-mesh for the optics, 106 bands, k·p interpolation between the k-points): 88 s on 4 vCPUs (AMD EPYC)."]}}